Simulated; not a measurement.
{"formula": "Hf3Rh2Pd", "space_group": "Cmmm", "property": "relaxed structure and formation energy", "method": {"name": "r²SCAN", "program": "dft", "known_error": "On alloys and other crystals with few anions or none in our tests, it missed measured formation enthalpies by 0.05 eV per atom and volumes by 1.5% on average. Its competing phases and elements may have used any of our builds. Put on one zero, their energies agreed within 0.13 meV per atom in nine of ten, but about one magnetic run in fifty ended in another state."}, "notes": ["A learned potential took the relaxation's first steps, and DFT finished it. No distortion of lower symmetry was looked for, except any that an order of spins or orbitals brings, so the crystal may be unstable against one.", "The values with spin–orbit coupling rest on a further run, with no atom moved. All the others leave it out.", "The hull is built from a list of measured and predicted phases of these elements, in the same method. Most of those were relaxed by a learned potential and then loosely by DFT, which in a few left the potential's cell as it was.", "In our tests the cohesive energies of 22 transition metals missed by 0.4 eV per atom on average, and a compound carries its elements' errors in proportion.", "The states at the Fermi level are averaged over about 0.1 eV.", "A label such as Hf1 counts that element's sites, in the structure's order.", "The formation energy is relative to hcp Hf, fcc Rh and fcc Pd (ferromagnetic in r²SCAN, unlike the real metal; the moments lower that metal by about 10 meV per Pd atom).", "Our list of phases has no other structure of this formula, so none was compared."], "structure": {"cell": {"a": 4.697, "b": 14.072, "c": 3.181}, "sites": [["Hf", "2a", 0, 0, 0], ["Hf", "4i", 0, 0.3314, 0], ["Rh", "4j", 0, 0.1683, 0.5], ["Pd", "2c", 0.5, 0, 0.5]], "relaxed_in": "r²SCAN", "before_relaxation": {"source": "a calculated one from the Alexandria database", "space_group": "Cmmm", "cell": {"a": 4.686, "b": 14.02, "c": 3.243}, "sites": [["Hf", "2a", 0, 0, 0], ["Hf", "4i", 0, 0.3306, 0], ["Rh", "4j", 0, 0.1668, 0.5], ["Pd", "2c", 0.5, 0, 0.5]]}}, "values": {"formation_energy_eV_per_atom": -0.782, "energy_above_hull_meV_per_atom": 76, "cohesive_energy_eV_per_atom": 6.46, "band_gap_eV": 0.0, "states_at_fermi_level_per_eV_per_atom": 0.86, "unenhanced_sommerfeld_coefficient_mJ_per_K2_per_mol_of_atoms": 2.03, "density_g_per_cm3": 13.39, "volume_Å3_per_atom": 17.52, "magnetic_order": "none", "formation_energy_with_spin_orbit_eV_per_atom": -0.788, "band_gap_with_spin_orbit_eV": 0.0, "states_at_fermi_level_with_spin_orbit_per_eV_per_atom": 0.85, "dimensions_of_bonding": 3, "is_polar": false, "nearest_neighbours_Å": {"Hf–Rh": 2.79, "Hf–Pd": 2.84}, "neighbours": {"Hf1": "4 Pd at 2.84 Å, 4 Rh at 2.85 Å and 6 Hf (2 at 3.18 and 4 at 3.34 Å)", "Hf2": "6 Rh (2 at 2.79 and 4 at 2.84 Å), 2 Pd at 2.86 Å and 6 Hf (2 at 3.18, 2 at 3.28 and 2 at 3.34 Å)", "Rh": "8 Hf (2 at 2.79, 4 at 2.84 and 2 at 2.85 Å), 4 Rh (2 at 3.18 and 2 at 3.29 Å) and 2 Pd at 3.34 Å", "Pd": "8 Hf (4 at 2.84 and 4 at 2.86 Å), 2 Pd at 3.18 Å and 4 Rh at 3.34 Å"}, "lowest_mixture_of_other_formulas": [{"formula": "HfRh", "space_group": "Cmcm", "share_of_atoms": 0.667, "formation_energy_eV_per_atom": -0.946, "structure_is_by_analogy": true}, {"formula": "HfPd", "space_group": "Cmcm", "share_of_atoms": 0.333, "formation_energy_eV_per_atom": -0.684, "structure_is_from": "the Materials Project"}], "energy_above_that_mixture_meV_per_atom": 76}, "notes_on_the_results": {"notes": ["No lower state came from starting with parallel or opposed spins."]}, "run_times": {"relaxation_and_ground_state": ["The learned potential PET-MAD, first guess at the structure, which DFT may not use (6 atoms): 11 s on 4 vCPUs (Intel Xeon).", "r²SCAN single point, 18 runs: from 13 s (6 atoms, 320 k-points, light settings) to 60 s (12 atoms, 160 k-points, spin-polarised, light settings) on 4 vCPUs, summing to 8.6 min.", "r²SCAN relaxation (6 atoms, 360 k-points, 5 steps): 14 s on 4 vCPUs (AMD EPYC).", "r²SCAN relaxation (6 atoms, 864 k-points, 8 steps): 9 s on 16 vCPUs (AMD EPYC).", "r²SCAN single point with band energies (6 atoms, 432 k-points, bands at 358 k-points): 10 s on 16 vCPUs (Intel Xeon).", "r²SCAN single point with density of states (6 atoms, 243 k-points, 1,944-point k-mesh for the density of states): 27 s on 4 vCPUs (Intel Xeon).", "r²SCAN+SOC single point with density of states (6 atoms, 243 k-points, 1,944-point k-mesh for the density of states): 20 s on 16 vCPUs (AMD EPYC).", "Together these used 48 vCPU-minutes."]}}